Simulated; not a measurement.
{"formula": "HgTc2O8", "space_group": "P-3m1", "property": "relaxed structure and formation energy", "method": {"name": "r²SCAN+rVV10", "program": "dft", "known_error": "On layered crystals in our tests, it missed measured formation enthalpies by 0.08 eV per atom and volumes by 1.9% on average. Its competing phases and elements may have used any of our builds. Put on one zero, their energies agreed within 0.13 meV per atom in nine of ten, but about one magnetic run in fifty ended in another state."}, "notes": ["The values with spin–orbit coupling rest on a further run, with no atom moved. All the others leave it out.", "The hull is built from a list of measured and predicted phases of these elements, in the same method. Most of those were relaxed by a learned potential and then loosely by DFT, which in a few left the potential's cell as it was.", "In our tests the cohesive energies of 22 transition metals missed by 0.4 eV per atom on average, and a compound carries its elements' errors in proportion.", "The density takes Tc's mass number as 98.", "A label such as O1 counts that element's sites, in the structure's order.", "The formation energy is relative to solid Hg, hcp Tc and O₂ molecules.", "Technetium has no stable isotope, so this crystal is radioactive.", "The gap in r²SCAN+rVV10 is typically 20 to 30% too narrow, by our tests.", "With spin–orbit coupling a gap in r²SCAN+rVV10 is usually too narrow, so it needn't be nearer the real one than the gap without."], "values": {"formation_energy_eV_per_atom": -1.267, "energy_above_hull_meV_per_atom": 0, "cohesive_energy_eV_per_atom": 4.62, "band_gap_eV": 3.38, "gap_is_direct": false, "least_direct_gap_eV": 3.56, "density_g_per_cm3": 5.31, "volume_Å3_per_atom": 14.91, "magnetic_order": "none", "formation_energy_with_spin_orbit_eV_per_atom": -1.261, "band_gap_with_spin_orbit_eV": 3.27, "least_direct_gap_with_spin_orbit_eV": 3.46, "dimensions_of_bonding": 2, "is_polar": false, "nearest_neighbours_Å": {"Tc–O": 1.69, "Hg–O": 2.3}, "neighbours": {"Hg": "6 O at 2.30 Å [HgO₆ octahedron, angles 84 to 96°]", "Tc": "4 O (1 at 1.69 and 3 at 1.72 Å) [TcO₄ tetrahedron]", "O1": "1 Tc at 1.69 Å", "O2": "1 Tc at 1.72 Å and 1 Hg at 2.30 Å (Tc–O–Hg 166°)"}, "shortest_distances_of_other_pairs_Å": {"Tc–Tc": 3.89, "Hg–Tc": 4.0}, "lowest_mixture_of_other_formulas": [{"formula": "HgTcO4", "space_group": "P2_1/c", "share_of_atoms": 0.545, "formation_energy_eV_per_atom": -1.24, "structure_is_by_analogy": true}, {"formula": "Tc2O7", "space_group": "Pbca", "share_of_atoms": 0.409, "formation_energy_eV_per_atom": -1.387, "structure_is_from": "the Materials Project"}, {"formula": "O2", "space_group": "C2/m", "share_of_atoms": 0.045, "formation_energy_eV_per_atom": -0.068, "structure_is_from": "the Materials Project"}], "energy_above_that_mixture_meV_per_atom": -20}, "structure": {"cell": {"a": 6.262, "c": 4.829}, "sites": [["Hg", "1a", 0, 0, 0], ["Tc", "2d", "1/3", "2/3", 0.352], ["O", "2d", "1/3", "2/3", 0.702], ["O", "6i", 0.182, 0.818, 0.2456]], "relaxed_in": "r²SCAN+rVV10", "before_relaxation": {"source": "a calculated one from the Open Quantum Materials Database", "space_group": "P-3", "cell": {"a": 6.036, "c": 5.708}, "sites": [["Hg", "1a", 0, 0, 0], ["Tc", "2d", "1/3", "2/3", 0.323], ["O", "2d", "1/3", "2/3", 0.6232], ["O", "6g", 0.1277, 0.3555, 0.2273]]}}, "notes_on_the_results": {"notes": ["DFT reaches this structure both by itself and after a learned potential has taken the relaxation's first steps. No distortion of lower symmetry was looked for, except any that an order of spins or orbitals brings, so the crystal may be unstable against one.", "The crystal's relaxation began in space group P-3 with 11 atoms in the primitive cell, and ended within 0.03 Å of the higher symmetry of space group P-3m1.", "Through its 6 O, Hg shares corners with 6 Tc. Through its 4 O, Tc shares corners with 3 Hg.", "The strongest bonds, judged by their lengths, form layers, and the shortest contact between those is O–O at 3.10 Å.", "No other structure of this formula was found to lie lower.", "No moments survive from a start with parallel spins.", "The band gap is indirect, from A to a point near k = (0.33, 0.33, 0.46). The least direct gap lies at M. Here k is in the reciprocal axes of the conventional cell."]}, "run_times": {"relaxation_and_ground_state": ["The learned potential PET-MAD, first guess at the structure, which DFT may not use (11 atoms): 15 s on 4 vCPUs (Intel Xeon).", "r²SCAN+rVV10 single point, 3 runs (11 atoms, 4×4×4 k-mesh): from 6 s to 15 s (spin-polarised) on 4 vCPUs (Intel Xeon), summing to 33 s.", "r²SCAN+rVV10 relaxation, 4 runs (11 atoms): from 3 s (252 k-points, 2 steps) to 8 s (80 k-points, 2 steps) on 16 vCPUs, summing to 22 s.", "r²SCAN+rVV10 relaxation (11 atoms, 4×4×4 k-mesh, 3 steps): 10 s on 4 vCPUs (Intel Xeon).", "r²SCAN+rVV10 single point with band energies, 2 runs (11 atoms, 80 k-points): 3 s (bands at 74 k-points) and 3 s (bands at 73 k-points) on 16 vCPUs (AMD EPYC).", "r²SCAN+rVV10+SOC single point with band energies, 2 runs (11 atoms, 4×4×4 k-mesh): 4 s (bands at 11 k-points) and 21 s (with a search for the band edges over many further k-points) on 16 vCPUs.", "Together these used 18 vCPU-minutes."]}}